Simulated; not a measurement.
{"formula": "ZrPdCu", "space_group": "I4mm", "property": "electric field gradients and quadrupole couplings", "method": {"name": "r²SCAN", "program": "our DFT code", "known_error": "In our tests on 74 crystals, 83 quadrupole couplings of various elements lay typically 10% from the measured ones, and within 25% four times in five, though small ones can be far off."}, "notes": ["The gradients are for atoms at rest. Vzz is the tensor's principal value of largest size. A coupling is the size of eQVzz/h, for the isotope's tabulated quadrupole moment Q (Stone, IAEA, INDC(NDS)-0833, 2021).", "The gradient at Pd is what is left of large parts that cancel. In our repeats of gradients over 0.3 × 10²¹ V/m² that passed our other checks, our DFT code's and VASP's sizes differed by over a quarter at 3 of 36 sites of Pd and 12 of 55 of Pt."], "caution": "Some of these results are doubtful; see the notes after them.", "values": {"sites": {"Zr": {"Vzz_1e21_V_per_m2": 0.49, "asymmetry": 0.0, "isotope": "91Zr", "quadrupole_coupling_size_MHz": 2.11, "highest_NQR_line_MHz": 0.632}, "Pd": {"Vzz_1e21_V_per_m2": -4.23, "asymmetry": 0.0, "isotope": "105Pd", "quadrupole_coupling_size_MHz": 67.6, "highest_NQR_line_MHz": 20.3}, "Cu": {"Vzz_1e21_V_per_m2": -1.28, "asymmetry": 0.0, "Vzz_axis": "along c (along its bonds to Pd and Zr)", "isotope": "63Cu", "quadrupole_coupling_size_MHz": 6.79, "highest_NQR_line_MHz": 3.4}}}, "structure": {"cell": {"a": 3.416, "c": 8.382}, "sites": [["Zr", "2a", 0, 0, 0], ["Pd", "2a", 0, 0, 0.3325], ["Cu", "2a", 0, 0, 0.6681]], "relaxed_in": "r²SCAN", "starting_structure": "a calculated one from the Open Quantum Materials Database"}, "ground_state": {"method": "r²SCAN", "program": "our DFT code", "energy_above_hull_meV_per_atom": 5, "magnetic_order": "none"}, "notes_on_the_results": {"notes": ["By Löwdin's projections, Cu's d orbitals hold 9.68 electrons, and dxy + dx²−y² − (dxz + dyz)/2 − dz² is +0.02, with z along the axis of Vzz. These counts move charge from anions to cations, so they compare only between sites with like neighbours, and to about 0.03 electron. A positive imbalance makes Vzz more positive, but uneven p orbitals, which aren't counted, often outweigh it.", "At Zr and Pd, a coarser mesh of k-points may change the gradient by up to a quarter, or by 0.04 × 10²¹ V/m² where it is small."]}, "run_times": {"this_property": ["Our DFT code, r²SCAN single point with electric field gradients (3 atoms, 21,952 k-points): 33 s on 16 vCPUs (AMD EPYC).", "Our DFT code, r²SCAN single point with electric field gradients (3 atoms, 8,000 k-points): 35 s on 4 vCPUs (AMD EPYC).", "Our DFT code, r²SCAN single point (3 atoms, 4,608 k-points): 29 s on 4 vCPUs (AMD EPYC).", "Together these used 13 vCPU-minutes."]}}